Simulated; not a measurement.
{"formula": "Dy2Co(SO4)2(TeO3)2", "space_group": "P-1", "property": "dielectric response", "method": {"name": "r²SCAN+U (U = 2.3 eV on Co) finite displacements for the vibrations and the Born charges, by forces and Berry phases, and HSE06 perturbation theory for the electronic permittivity, at 0 K, in its magnetic order", "program": "our DFT code", "known_error": "In our tests of this method on magnetic insulators in which HSE06 gave a value, most of them with a U, the electronic permittivity was typically 5% from the measured one (12 crystals, whose mean errors reached 10%), and the static one typically 7% (15, many measured at room temperature, whose mean errors reached 21%), but no tested crystal had 4f in the core."}, "notes": ["Perturbation theory here doesn't take r²SCAN with spin, so the electronic permittivity is HSE06's, on the same structure.", "The indices and the reflectance, at normal incidence, hold well below the gap and above the vibrations, and the polarisability is by Clausius and Mossotti's relation. A single permittivity is a mean over directions, and the single index and the reflectance follow from the mean electronic permittivity. The principal indices are listed lowest first, and the birefringence is their spread.", "Tensors have x along a and y in the plane of a and b, and a Born tensor is that of the atom at its site's listed position, with a row for each direction of the field. An element's sites are numbered in the structure's order.", "The listed frequencies are harmonic, at Γ and transverse, with each degenerate set given once. Stability away from Γ wasn't calculated.", "The values leave out spin–orbit coupling.", "The remaining notes are on the crystal's structure and ground state.", "Dy is calculated as trivalent, with its 4f electrons held in the core, so their moment and levels are left out. Its PAW file is pslibrary's, regenerated with an added f projector that was set by agreement with VASP.", "VASP's runs for spin–orbit coupling didn't start from the ground state's filling of the orbitals, and with a U they may have ended in others.", "In our tests on oxides, the gap in r²SCAN with a U missed measured ones by 0.5 eV on average, and was about as often too wide as too narrow.", "The ground state's values with spin–orbit coupling are our DFT code's without it, plus the changes that VASP finds in r²SCAN+U, since our DFT code can't add it with our PAW files that hold 4f electrons in the core.", "r²SCAN+U can choose the wrong magnetic order, or give one to a crystal that really has none."], "caution": "The crystal's structure or ground state is in some doubt; see the notes after the results.", "values": {"static_permittivity": 8.48, "electronic_permittivity": 3.19, "ionic_permittivity": 5.3, "refractive_index": 1.78, "principal_refractive_indices": [1.728, 1.796, 1.829], "birefringence": 0.101, "reflectance_below_the_gap": 0.079, "electronic_polarisability_Å3_per_formula_unit": 28.7, "static_permittivity_tensor": [[9.63, 0.56, -0.36], [0.56, 7.6, -0.38], [-0.36, -0.38, 8.22]], "electronic_permittivity_tensor": [[3.34, 0.01, -0.01], [0.01, 3.08, -0.12], [-0.01, -0.12, 3.13]], "born_charges_e": [{"site": "Dy", "mean": 4.11, "tensor": [[4.39, -0.09, 0.11], [0.17, 3.85, 0.28], [-0.05, -0.1, 4.1]]}, {"site": "Co", "mean": 2.25, "tensor": [[2.47, -0.07, -0.25], [-0.29, 2.12, -0.34], [-0.1, 0.19, 2.14]]}, {"site": "Te", "mean": 3.4, "tensor": [[4.03, 0.15, -0.09], [0.2, 3.01, -0.72], [0.07, -0.73, 3.16]]}, {"site": "S", "mean": 3.84, "tensor": [[3.74, -0.01, 0.33], [-0.33, 3.9, 0.57], [-0.01, 0.64, 3.9]]}, {"site": "O1", "mean": -1.59, "tensor": [[-1.63, -0.37, -0.39], [-0.46, -1.9, -0.09], [-0.34, -0.11, -1.24]]}, {"site": "O2", "mean": -1.72, "tensor": [[-1.24, 0.05, -0.13], [0.11, -1.76, -0.99], [-0.04, -0.99, -2.15]]}, {"site": "O3", "mean": -1.72, "tensor": [[-1.4, 0.15, -0.63], [0.25, -2.04, 0.41], [-0.58, 0.37, -1.72]]}, {"site": "O4", "mean": -1.94, "tensor": [[-1.64, 0.09, 0.85], [-0.38, -1.99, 0.89], [0.89, 0.49, -2.21]]}, {"site": "O5", "mean": -1.82, "tensor": [[-2.07, 0.64, 0.31], [0.45, -1.62, 0.2], [-0.1, 0.62, -1.76]]}, {"site": "O6", "mean": -1.96, "tensor": [[-2.87, -1.04, -0.82], [-0.48, -1.22, -0.06], [-0.39, -0.04, -1.8]]}, {"site": "O7", "mean": -1.73, "tensor": [[-2.55, 0.48, 0.59], [0.62, -1.29, -0.31], [0.59, -0.25, -1.34]]}], "infrared_active_frequencies_cm-1": [94, 103, 125, 138, 160, 164, 174, 187, 195, 204, 219, 247, 250, 271, 297, 378, 414, 426, 476, 485, 586, 598, 635, 660, 702, 766, 997, 1063, 1133, 1162], "permittivity_that_each_adds": [0.09, 0.14, 0.33, 0.31, 0.48, 0.37, 0.34, 0.36, 0.13, 0.24, 0.27, 0.45, 0.07, 0.22, 0.29, 0.08, 0.05, 0.07, 0.18, 0.01, 0.04, 0.05, 0.22, 0.05, 0.14, 0.05, 0.02, 0.06, 0.1, 0.1], "other_optical_frequencies_cm-1": [64, 86, 99, 117, 134, 144, 156, 165, 171, 186, 196, 228, 230, 269, 314, 370, 419, 435, 459, 485, 593, 600, 647, 661, 714, 781, 1010, 1095, 1137, 1148], "highest_polar_longitudinal_frequency_cm-1": 1228}, "structure": {"cell": {"a": 5.258, "b": 7.797, "c": 8.08, "alpha": 64.59, "beta": 72.83, "gamma": 85.89}, "sites": [["Dy", "2i", 0.0795, 0.2512, 0.5183], ["Co", "1a", 0, 0, 0], ["Te", "2i", 0.4845, 0.7262, 0.1619], ["S", "2i", 0.2338, 0.7546, 0.7485], ["O", "2i", 0.0941, 0.5936, 0.7549], ["O", "2i", 0.1305, 0.7746, 0.929], ["O", "2i", 0.1787, 0.9251, 0.5858], ["O", "2i", 0.2494, 0.5603, 0.3967], ["O", "2i", 0.2521, 0.9221, 0.1699], ["O", "2i", 0.2759, 0.1945, 0.7484], ["O", "2i", 0.4777, 0.2703, 0.2874]], "relaxed_in": "r²SCAN+U (U = 2.3 eV on Co)", "starting_structure": "a calculated one from the Materials Project"}, "ground_state": {"method": "r²SCAN+U", "program": "our DFT code", "energy_above_hull_meV_per_atom": 0, "magnetic_order_without_4f_moments": "ferromagnetic", "kind_of_order_is_decided_in_this_method": false}, "notes_on_the_results": {"notes": ["Of the 5.30 that the ions add to the mean permittivity, 0.48 comes from the vibration at 160 cm⁻¹ (kinetic energy 50% O, 17% Co, 15% Dy and 10% Te) and 0.45 from that at 247 cm⁻¹ (59% O and 32% Co). The lowest vibration that adds 0.1 or more is at 103 cm⁻¹ (42% Te, 34% Dy and 16% O), and adds 0.14. The polar vibrations' mean frequency, weighted by what each adds and taken over inverse squares, is 195 cm⁻¹. That leaves out those under 103 cm⁻¹, which together add only 0.09.", "The lowest optical vibration's kinetic energy is 50% O and 33% Dy, and the highest one's 55% O and 45% S.", "The structure's symmetry forbids piezoelectricity.", "For comparison, the crystal was relaxed again and calculated wholly in PBEsol, with a U of 3.32 eV on Co. Its volume there is 2.6% smaller. Its gap on the k-mesh is then 2.77 eV. That gives a mean electronic permittivity of 3.71 and a static one of 10.2, with the lowest vibration at 71 cm⁻¹. That relaxation, and any run in PBEsol with phonons or Berry phases, count in this record's times, but not in its values.", "The remaining notes are on the crystal's structure and ground state.", "The magnetic order is undecided, since the lowest states are too close to rank with confidence."]}, "run_times": {"this_property": ["Our DFT code, r²SCAN+U finite-difference Γ-point phonons with their ground state (21 atoms, 45 k-points, spin-polarised): 77 min on 16 vCPUs (Intel Xeon).", "Our DFT code, r²SCAN+U single point with Berry-phase polarisation, 64 runs (21 atoms, 45 k-points, spin-polarised): 13 to 41 s each on 16 vCPUs, summing to 24 min.", "Our DFT code, HSE06 single point (21 atoms, 12 k-points, spin-polarised): 3.5 min on 16 vCPUs (AMD EPYC).", "Our DFT code, HSE06 DFPT permittivity and Born charges with their ground state (21 atoms, 12 k-points, spin-polarised): 15 min on 16 vCPUs (AMD EPYC).", "Our DFT code, PBEsol+U single point, 3 runs (21 atoms, spin-polarised): from 21 s to 82 s (both of those: 45 k-points) on 16 vCPUs (AMD EPYC), summing to 3.0 min.", "Our DFT code, PBEsol+U single point, 2 runs (21 atoms, 24 k-points, spin-polarised, light settings): 20 to 28 s each on 4 vCPUs (AMD EPYC).", "Our DFT code, PBEsol+U search for the lowest filling of the orbitals, 2 runs (21 atoms, 12 k-points, spin-polarised, light settings): 18 to 60 s each on 4 vCPUs (AMD EPYC).", "Our DFT code, PBEsol+U relaxation (21 atoms, 45 k-points, spin-polarised, 13 steps): 3.3 min on 16 vCPUs (AMD EPYC).", "Our DFT code, PBEsol+U single point with band energies, 3 runs (21 atoms, 175 k-points, spin-polarised): from 49 s (bands at 15 k-points) to 71 s (bands at 151 k-points) on 16 vCPUs (AMD EPYC), summing to 3.1 min.", "Our DFT code, PBEsol+U DFPT Γ-point phonons, permittivity and Born charges with their ground state (21 atoms, 45 k-points, spin-polarised): 29 min on 16 vCPUs (AMD EPYC).", "Together these used 42 vCPU-hours."]}}